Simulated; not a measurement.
{"material": "amorphous SiO₂/largely crystalline HfO₂ with an oxide layer of 75% Ge and 25% Th", "family": "dipole layers between amorphous silica and largely crystalline hafnia", "design": {"dopant": "Ge", "codopant": "Th", "share": 25}, "added_cations_1e14_per_cm2": {"Ge": 5.44, "Th": 1.81}, "method": "Learned potentials made this structure. NEP89 quenched the two films, and PET-MAD relaxed them, and then, with every mass set to 25 u, melted the middle of the stack at 5000 K, held it at 3200 K for 4.5 ps, cooled it to 1400 K in 9 ps and then to 100 K, and relaxed it. r²SCAN at 500 eV (PAW, Γ point, dipole correction) then relaxed it for up to 12 steps, towards 0.12 eV/Å. Atoms tagged 0 stayed where the potentials put them, and those tagged 2 moved as one body. The undoped stacks' and crystalline oxides' values were calculated beforehand in the DFT code, with the same PAW files. A threshold shift is the vacuum step of a blank, which is the same stack with a layer of HfO₂, less this stack's.", "check_against_measurements": "This method missed its check: for six elements, differences between mean shifts were 0.32 V off, where 0.25 was allowed and predicting no change gives 0.44. That supports a large change's direction, and not its size. The other quantities are unchecked. No measured shift was compared for Ge. No measured shift was compared for Th.", "limits": "There is no silicon channel, gate metal or fixed charge, and the layer was put at the interface by hand. The potentials have no explicit long-range electrostatics. PET-MAD's energies favour large dipoles more than r²SCAN's do, so it probably exaggerates differences between layers. The slab's free faces can set its gap. The melt's height is fixed by an assumed volume for each oxide, which the added thickness mostly repeats.", "note": "This is one small glass. Its step scatters from glass to glass by 0.6 to 1.2 V, depending on the layer, so only the mean of many is a prediction. A state's shares are as the DFT code divides it among the atoms, and another division would give other shares.", "zero_of_the_shifts": "The blank only adds HfO₂ to HfO₂, which should shift nothing, yet its vacuum step lies 0.26 ± 0.05 V from that of the stack with no layer, for an unknown cause. So the zero of these shifts is unsure by about that much, and those from the blank were mostly more negative than the measured ones. This layer's mean shift is negative from the blank and positive from the stack with no layer, so the calculation doesn't show which way it moves a threshold.", "threshold_shift_of_all_cells_V": {"mean": -0.106, "standard_error": 0.07, "cells": 124, "mean_from_the_stack_with_no_layer": 0.166}, "r2SCAN": {"vacuum_step_hafnia_less_silica_eV": -1.796, "slab_gap_eV": 4.094, "highest_filled_state_shares": {"O": 0.96, "Si": 0.0, "Hf": 0.01, "Ge": 0.02, "Th": 0.0}, "lowest_empty_state_shares": {"O": 0.46, "Si": 0.0, "Hf": 0.45, "Ge": 0.08, "Th": 0.01}, "threshold_shift_V": -0.062, "largest_force_left_eV_per_angstrom": 0.108, "dopants": {"Ge": {"effective_coordination_number": 4.34, "oxygen_bond_angstrom": 1.788, "share_of_its_oxygens_on_Si": 0.15, "share_of_its_oxygens_on_Hf": 0.73}, "Th": {"effective_coordination_number": 5.68, "oxygen_bond_angstrom": 2.338, "share_of_its_oxygens_on_Si": 0.5, "share_of_its_oxygens_on_Hf": 0.42}}, "Si_O_Si_bridges": 44, "oxygens_on_one_Si": 8, "O_O_bonds": 0}, "structure_from_the_learned_potentials": {"cell_angstrom": [10.5, 10.5, 29.0], "elements": "O O Si O Si O O O O O Si Si O O O O O O O Si O O Si O O O O O Si O O O O Si O Si O Si O O Si O O O Si O O O Si O Si Si Si Si Si O O O O O O O O O Si Si Si Si O Si O Si Hf O O O Hf Hf O O O O O O Hf Hf O O O O O O O O O O O O O O O Hf Hf O O Hf Hf O O Hf Hf O O O Hf O O Hf Hf Hf O Hf O O O O O Hf O O Hf Hf O Hf O O O O Hf Hf O O Hf Hf O O O Ge O O O O O Ge O O Th Ge Ge O O Th Ge Ge O O O O", "tags": "000100110111100000111011001101010000010101100100101111111100111110000000112212212121222121111221222222112111122221221122112121122211211112121112111111111111111111111111", "positions_angstrom": [[3.497, 2.172, 6.244], [4.709, 10.22, 8.571], [0.591, 2.062, 8.606], [7.378, 2.564, 9.146], [2.102, 1.363, 6.254], [1.678, 7.81, 5.146], [1.012, 1.872, 10.182], [4.183, 4.404, 12.67], [9.574, 1.588, 8.262], [8.724, 0.97, 10.609], [6.026, 3.398, 9.103], [10.008, 4.997, 11.515], [6.37, 5.9, 11.784], [1.025, 2.388, 5.589], [9.637, 4.157, 6.337], [4.038, 8.484, 5.798], [7.383, 0.137, 8.213], [5.687, 0.768, 6.404], [4.61, 8.686, 10.563], [5.016, 5.08, 11.438], [10.357, 5.939, 10.225], [10.448, 8.305, 8.879], [4.652, 10.283, 10.193], [9.315, 4.056, 15.34], [1.365, 6.654, 7.527], [8.922, 6.267, 7.958], [8.209, 7.368, 10.341], [2.304, 7.81, 9.804], [2.509, 8.99, 5.904], [1.902, 9.51, 16.604], [2.26, 10.498, 5.379], [5.346, 3.824, 10.479], [4.19, 7.248, 8.175], [8.236, 1.189, 9.081], [9.948, 6.637, 5.611], [6.011, 10.142, 7.545], [7.526, 5.428, 5.917], [3.879, 7.458, 9.777], [5.747, 3.474, 6.319], [1.165, 7.862, 13.646], [4.978, 2.168, 6.858], [8.925, 5.929, 12.413], [0.582, 4.705, 12.682], [4.911, 2.234, 8.502], [9.001, 5.64, 6.466], [7.434, 8.02, 12.919], [5.216, 6.1, 6.279], [1.629, 1.094, 7.803], [2.037, 1.163, 11.231], [0.963, 3.523, 7.966], [7.537, 8.101, 14.564], [9.472, 6.996, 9.32], [6.233, 1.328, 12.354], [3.691, 2.94, 13.234], [7.685, 6.853, 11.824], [4.084, 6.106, 10.613], [4.484, 4.996, 16.127], [2.366, 2.262, 12.44], [6.573, 4.87, 8.372], [2.074, 9.091, 7.457], [7.22, 2.566, 12.005], [5.886, 0.445, 11.015], [9.32, 3.65, 10.942], [4.882, 1.891, 13.015], [8.78, 2.267, 11.636], [6.244, 4.941, 6.765], [4.938, 7.596, 6.807], [1.471, 7.997, 8.452], [6.199, 8.6, 7.079], [1.042, 6.544, 5.928], [1.518, 5.007, 5.644], [0.704, 3.779, 6.364], [9.744, 8.935, 19.727], [7.04, 5.098, 17.806], [6.234, 6.606, 22.039], [9.734, 4.083, 21.849], [6.025, 8.988, 19.723], [7.984, 5.49, 22.331], [7.979, 9.37, 23.784], [7.836, 8.009, 20.159], [6.234, 4.081, 21.847], [8.312, 0.055, 20.149], [2.733, 6.605, 22.04], [9.363, 7.199, 18.482], [4.483, 5.491, 22.331], [0.982, 0.243, 22.316], [7.986, 6.931, 23.851], [9.202, 0.366, 15.52], [9.732, 1.362, 22.031], [9.132, 8.022, 14.924], [7.885, 5.29, 20.182], [1.052, 2.616, 19.534], [4.478, 2.686, 19.903], [4.481, 9.37, 23.788], [4.483, 6.93, 23.854], [7.904, 2.726, 20.238], [6.23, 9.334, 21.835], [4.481, 4.117, 23.8], [9.733, 6.608, 22.029], [4.481, 1.675, 23.845], [9.734, 9.337, 21.833], [6.234, 8.08, 23.421], [2.863, 3.976, 19.603], [6.453, 0.1, 18.475], [2.733, 9.331, 21.834], [8.196, 3.512, 16.853], [9.835, 3.632, 19.798], [0.816, 10.356, 20.201], [7.059, 0.439, 13.396], [0.982, 5.491, 22.329], [9.734, 8.078, 23.416], [0.984, 4.117, 23.802], [0.982, 1.674, 23.847], [3.127, 2.957, 14.751], [2.733, 8.08, 23.422], [2.732, 1.358, 22.029], [0.912, 5.13, 20.157], [4.597, 1.256, 18.321], [9.733, 2.824, 23.429], [6.233, 2.823, 23.427], [3.381, 2.929, 17.676], [10.483, 9.299, 15.947], [7.982, 4.116, 23.803], [9.12, 2.055, 18.16], [2.731, 4.081, 21.846], [4.274, 8.071, 19.503], [0.825, 10.472, 14.443], [4.481, 0.242, 22.315], [0.978, 6.93, 23.851], [6.232, 1.358, 22.033], [5.494, 6.596, 16.598], [0.854, 1.002, 18.278], [7.982, 1.675, 23.849], [2.722, 9.222, 19.774], [0.931, 1.906, 16.576], [3.412, 9.622, 14.087], [4.564, 10.497, 20.191], [0.982, 9.369, 23.787], [0.712, 6.228, 18.226], [7.983, 0.244, 22.316], [6.445, 2.542, 18.237], [4.521, 5.183, 20.119], [6.138, 3.937, 19.756], [2.733, 2.824, 23.425], [1.487, 4.615, 15.589], [3.394, 0.722, 10.509], [2.73, 0.392, 18.602], [1.796, 9.463, 13.396], [2.444, 5.182, 17.988], [6.452, 7.517, 18.191], [4.24, 8.014, 16.28], [1.156, 7.894, 19.398], [9.692, 1.934, 12.894], [7.538, 0.536, 15.08], [4.448, 0.359, 16.528], [6.805, 6.78, 15.162], [0.546, 2.41, 14.53], [3.508, 9.557, 15.875], [3.012, 4.096, 16.353], [7.22, 2.107, 15.779], [6.909, 9.377, 15.369], [0.086, 6.075, 14.523], [7.789, 6.574, 18.93], [7.694, 1.334, 19.056], [10.059, 9.882, 17.921], [0.561, 7.191, 16.464], [9.766, 4.621, 18.079], [1.489, 10.268, 11.864]]}, "structure_after_r2SCAN": {"cell_angstrom": [10.5, 10.5, 29.0], "elements": "O O Si O Si O O O O O Si Si O O O O O O O Si O O Si O O O O O Si O O O O Si O Si O Si O O Si O O O Si O O O Si O Si Si Si Si Si O O O O O O O O O Si Si Si Si O Si O Si Hf O O O Hf Hf O O O O O O Hf Hf O O O O O O O O O O O O O O O Hf Hf O O Hf Hf O O Hf Hf O O O Hf O O Hf Hf Hf O Hf O O O O O Hf O O Hf Hf O Hf O O O O Hf Hf O O Hf Hf O O O Ge O O O O O Ge O O Th Ge Ge O O Th Ge Ge O O O O", "tags": "000100110111100000111011001101010000010101100100101111111100111110000000112212212121222121111221222222112111122221221122112121122211211112121112111111111111111111111111", "positions_angstrom": [[3.497, 2.172, 6.244], [4.709, 10.22, 8.571], [0.591, 2.062, 8.606], [7.377, 2.564, 9.135], [2.102, 1.363, 6.254], [1.678, 7.81, 5.146], [1.016, 1.914, 10.172], [4.172, 4.398, 12.646], [9.574, 1.588, 8.262], [8.71, 0.963, 10.603], [6.025, 3.396, 9.091], [9.987, 4.989, 11.436], [6.349, 5.902, 11.743], [1.025, 2.388, 5.589], [9.637, 4.157, 6.337], [4.038, 8.484, 5.798], [7.383, 0.137, 8.213], [5.687, 0.768, 6.404], [4.61, 8.685, 10.563], [4.996, 5.078, 11.409], [10.365, 5.948, 10.178], [10.448, 8.305, 8.879], [4.653, 10.279, 10.185], [9.292, 4.052, 15.205], [1.365, 6.654, 7.527], [8.922, 6.267, 7.958], [8.187, 7.371, 10.28], [2.302, 7.826, 9.803], [2.509, 8.99, 5.904], [1.915, 9.414, 16.448], [2.26, 10.498, 5.379], [5.326, 3.823, 10.455], [4.19, 7.248, 8.175], [8.236, 1.189, 9.081], [9.948, 6.637, 5.611], [6.011, 10.142, 7.545], [7.526, 5.428, 5.917], [3.873, 7.462, 9.774], [5.747, 3.474, 6.319], [1.163, 7.87, 13.521], [4.978, 2.168, 6.858], [8.896, 5.917, 12.329], [0.566, 4.694, 12.589], [4.911, 2.234, 8.502], [9.001, 5.64, 6.466], [7.415, 8.057, 12.804], [5.216, 6.1, 6.279], [1.629, 1.094, 7.803], [2.038, 1.169, 11.183], [0.963, 3.523, 7.966], [7.542, 8.117, 14.443], [9.471, 7.007, 9.297], [6.232, 1.338, 12.302], [3.698, 2.925, 13.194], [7.66, 6.854, 11.752], [4.056, 6.103, 10.6], [4.42, 5.025, 16.014], [2.377, 2.248, 12.4], [6.573, 4.87, 8.372], [2.074, 9.091, 7.457], [7.194, 2.597, 11.963], [5.893, 0.463, 10.965], [9.292, 3.652, 10.858], [4.888, 1.875, 12.994], [8.747, 2.288, 11.584], [6.244, 4.941, 6.765], [4.938, 7.596, 6.807], [1.471, 7.997, 8.452], [6.199, 8.6, 7.079], [1.042, 6.544, 5.928], [1.518, 5.007, 5.644], [0.704, 3.779, 6.364], [9.63, 8.931, 19.566], [6.977, 5.14, 17.609], [6.11, 6.596, 21.873], [9.61, 4.073, 21.683], [5.915, 8.991, 19.558], [7.86, 5.481, 22.165], [7.856, 9.36, 23.619], [7.723, 8.01, 20.008], [6.11, 4.072, 21.682], [8.215, 0.068, 19.974], [2.61, 6.596, 21.875], [9.253, 7.203, 18.319], [4.359, 5.482, 22.165], [0.858, 0.233, 22.151], [7.863, 6.921, 23.685], [9.219, 0.392, 15.403], [9.609, 1.353, 21.865], [9.139, 8.054, 14.774], [7.768, 5.294, 20.014], [0.938, 2.635, 19.439], [4.37, 2.676, 19.781], [4.357, 9.361, 23.623], [4.36, 6.92, 23.688], [7.781, 2.724, 20.096], [6.107, 9.324, 21.67], [4.358, 4.107, 23.634], [9.61, 6.598, 21.863], [4.357, 1.665, 23.68], [9.61, 9.327, 21.668], [6.11, 8.071, 23.256], [2.757, 3.963, 19.456], [6.346, 0.114, 18.328], [2.61, 9.322, 21.669], [8.142, 3.558, 16.684], [9.71, 3.644, 19.648], [0.702, 10.354, 20.06], [7.088, 0.427, 13.296], [0.858, 5.481, 22.164], [9.61, 8.069, 23.25], [0.86, 4.107, 23.636], [0.859, 1.665, 23.682], [3.137, 2.943, 14.706], [2.61, 8.07, 23.256], [2.609, 1.348, 21.864], [0.781, 5.144, 20.01], [4.484, 1.255, 18.163], [9.61, 2.814, 23.263], [6.109, 2.814, 23.262], [3.335, 2.959, 17.563], [10.488, 9.291, 15.818], [7.858, 4.107, 23.638], [9.039, 2.067, 18.028], [2.608, 4.072, 21.68], [4.159, 8.078, 19.34], [0.846, 10.483, 14.333], [4.358, 0.232, 22.15], [0.855, 6.92, 23.686], [6.109, 1.348, 21.867], [5.499, 6.591, 16.405], [0.723, 1.034, 18.186], [7.859, 1.665, 23.684], [2.608, 9.228, 19.596], [0.939, 1.912, 16.501], [3.413, 9.644, 13.911], [4.444, 10.489, 20.028], [0.858, 9.36, 23.622], [0.611, 6.235, 18.099], [7.859, 0.235, 22.15], [6.334, 2.562, 18.084], [4.403, 5.181, 19.958], [6.013, 3.93, 19.601], [2.609, 2.814, 23.26], [1.455, 4.613, 15.429], [3.4, 0.727, 10.485], [2.608, 0.409, 18.446], [1.784, 9.466, 13.263], [2.328, 5.165, 17.843], [6.338, 7.533, 18.042], [4.28, 8.019, 16.044], [1.038, 7.893, 19.271], [9.653, 1.955, 12.837], [7.551, 0.534, 14.979], [4.381, 0.365, 16.382], [6.857, 6.761, 15.015], [0.526, 2.383, 14.447], [3.499, 9.541, 15.697], [2.96, 4.11, 16.231], [7.197, 2.098, 15.665], [6.92, 9.376, 15.274], [0.079, 6.081, 14.399], [7.677, 6.586, 18.769], [7.581, 1.356, 18.891], [10.013, 9.867, 17.77], [0.504, 7.18, 16.343], [9.679, 4.622, 17.925], [1.437, 10.275, 11.75]]}, "run_times": ["melt and quench of 2 cells with the learned potential PET-MAD, 64 runs (168 atoms): 2,076 to 5,942 s each on 4 vCPUs (AMD EPYC, Intel Xeon).", "r²SCAN relaxation, 127 runs (168 atoms): 163 to 1,431 s each on 16 vCPUs (AMD EPYC, Intel Xeon).", "HSE06 single point, 4 runs (168 atoms): 518 to 877 s each on 16 vCPUs (AMD EPYC, Intel Xeon)."]}